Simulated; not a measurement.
{"formula": "CaZn2GaAl", "space_group": "Imm2", "property": "relaxed structure and formation energy", "method": {"name": "r²SCAN", "program": "dft", "known_error": "On alloys and other crystals with few anions or none in our tests, it missed measured formation enthalpies by 0.05 eV per atom and volumes by 1.5% on average. Its competing phases and elements may have used any of our builds. Put on one zero, their energies agreed within 0.13 meV per atom in nine of ten, but about one magnetic run in fifty ended in another state."}, "notes": ["A learned potential took the relaxation's first steps, and DFT finished it. No distortion of lower symmetry was looked for, except any that an order of spins or orbitals brings, so the crystal may be unstable against one.", "The hull is built from a list of measured and predicted phases of these elements, in the same method. Most of those were relaxed by a learned potential and then loosely by DFT, which in a few left the potential's cell as it was.", "The states at the Fermi level are averaged over about 0.1 eV.", "A label such as Zn1 counts that element's sites, in the structure's order.", "The formation energy is relative to fcc Ca, hcp Zn, α-Ga and fcc Al.", "Our list of phases has no other structure of this formula, so none was compared."], "values": {"formation_energy_eV_per_atom": -0.377, "energy_above_hull_meV_per_atom": 5, "cohesive_energy_eV_per_atom": 2.67, "band_gap_eV": 0.0, "states_at_fermi_level_per_eV_per_atom": 0.35, "unenhanced_sommerfeld_coefficient_mJ_per_K2_per_mol_of_atoms": 0.83, "density_g_per_cm3": 4.71, "volume_Å3_per_atom": 18.86, "magnetic_order": "none", "dimensions_of_bonding": 3, "is_polar": true, "nearest_neighbours_Å": {"Zn–Ga": 2.47, "Zn–Al": 2.57, "Zn–Zn": 2.57, "Ca–Ga": 3.16}, "neighbours": {"Ca": "4 Ga at 3.16 Å, 8 Zn (4 at 3.17, 2 at 3.46 and 2 at 3.47 Å) and 4 Al (2 at 3.45 and 2 at 3.47 Å)", "Zn1": "1 Ga at 2.47 Å, 2 Zn at 2.57 Å, 2 Al at 2.57 Å and 4 Ca at 3.17 Å", "Zn2": "2 Zn at 2.57 Å, 2 Ga at 2.58 Å, 4 Al at 2.91 Å and 4 Ca (2 at 3.46 and 2 at 3.47 Å) [distorted cuboctahedron]", "Ga": "3 Zn (1 at 2.47 and 2 at 2.58 Å), 2 Al at 2.58 Å and 4 Ca at 3.16 Å", "Al": "6 Zn (2 at 2.57 and 4 at 2.91 Å), 2 Ga at 2.58 Å and 4 Ca (2 at 3.45 and 2 at 3.47 Å) [distorted cuboctahedron]"}, "lowest_mixture_of_other_formulas": [{"formula": "CaZnGaAl2", "space_group": "I4mm", "share_of_atoms": 0.5, "formation_energy_eV_per_atom": -0.411, "structure_is_from": "OQMD"}, {"formula": "CaZn5", "space_group": "P6/mmm", "share_of_atoms": 0.261, "formation_energy_eV_per_atom": -0.263, "structure_is_from": "the Materials Project"}, {"formula": "CaGa2", "space_group": "P6_3/mmc", "share_of_atoms": 0.15, "formation_energy_eV_per_atom": -0.601, "structure_is_from": "the Materials Project"}, {"formula": "Ca4Zn51", "space_group": "R-3", "share_of_atoms": 0.089, "formation_energy_eV_per_atom": -0.196, "structure_is_from": "the Materials Project"}], "energy_above_that_mixture_meV_per_atom": 5}, "structure": {"cell": {"a": 4.106, "b": 4.123, "c": 11.138}, "sites": [["Ca", "2a", 0, 0, 0], ["Zn", "2a", 0, 0, 0.3879], ["Zn", "2b", 0, 0.5, 0.7496], ["Ga", "2a", 0, 0, 0.6097], ["Al", "2b", 0, 0.5, 0.2505]], "relaxed_in": "r²SCAN", "before_relaxation": {"source": "a calculated one from the Alexandria database", "space_group": "Imm2", "cell": {"a": 4.098, "b": 4.149, "c": 11.398}, "sites": [["Ca", "2a", 0, 0, 0], ["Zn", "2a", 0, 0, 0.3894], ["Zn", "2b", 0, 0.5, 0.7488], ["Ga", "2a", 0, 0, 0.6093], ["Al", "2b", 0, 0.5, 0.2515]]}}, "notes_on_the_results": {"notes": ["The relaxed crystal is itself among the listed phases, one from Alexandria.", "No lower state came from starting with parallel spins."]}, "run_times": {"relaxation_and_ground_state": ["The learned potential PET-MAD, first guess at the structure, which DFT may not use (5 atoms): 15 s on 4 vCPUs (AMD EPYC).", "r²SCAN single point, 5 runs (5 atoms): from 9 s (120 k-points, spin-polarised) to 16 s (432 k-points, spin-polarised, light settings) on 4 vCPUs (AMD EPYC), summing to 59 s.", "r²SCAN relaxation (5 atoms, 392 k-points, 4 steps): 16 s on 4 vCPUs (AMD EPYC).", "r²SCAN single point with band energies (5 atoms, 480 k-points, bands at 331 k-points): 18 s on 4 vCPUs (AMD EPYC).", "Together these used 7.2 vCPU-minutes."]}}